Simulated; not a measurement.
{"formula": "Pu2Tc2Ge2C", "space_group": "C2/m", "property": "orbital make-up of the electronic states", "method": {"name": "r²SCAN, with Löwdin's projections of the states", "program": "our DFT code", "known_error": "In our tests on 61 crystals, our DFT code and VASP agreed within 0.05 eV on a centre and 1 point on a share nine times in ten, but another choice of orbitals often changes a share by 10 to 60% of itself, and typically moves a centre by 0.1 eV, or by 0.3 for an early metal's d and 0.7 for a metal's p."}, "notes": ["Our DFT code projects the states on free atoms' orbitals, made orthogonal by Löwdin's method, and our own script averages over energy, so counts and shares are approximate.", "A shell's centre is the mean energy of the middle 80% of its filled states, over all its element's atoms, and its marks are the means around their 10% and 90% points. Its count includes its share of the bonds, so a formally empty shell has one too.", "Energies are from the Fermi level, and states are counted down to −12 eV, or −17 for Pu 6d, Ge 4s, Ge 4p and C 2p. A shell may have gaps between its marks, so its centre is a mean and needn't be a level. Weight in a distant band can pull a mark far out, and the centre too.", "In reality the 5f states of Pu are much changed by spin–orbit coupling and by correlation, which are left out, so their figures are only a rough guide.", "Densities of states are of both spins, and are converged to about 5%, except beside narrow peaks and in dips. Those at the Fermi level are averaged over about 0.1 eV, so beside a steep edge they take in its tail.", "The rest of the states lies in shells that aren't named, such as most elements' outer s, or in no orbital, as between the atoms. Most metals' empty p shells aren't projected on, so their neighbours' counts and shares take in part of that weight.", "The d shell of Pu is wide enough to take in part of the neighbours' states, so its weight in the filled states and at the Fermi level can be too high.", "The remaining notes are on the crystal's structure and ground state.", "A partly filled 5f shell has several states in r²SCAN, and a calculation can end in one that is up to 0.1 eV per atom above the lowest, with another gap and another ranking of the magnetic orders. In our tests, r²SCAN's volumes for metals with moments on plutonium ran from 6% too small to 10% too large.", "The ground state's moments on plutonium are the spins alone, without the orbital moments that spin–orbit coupling brings. The real moments on plutonium, and their order, may be quite different, and in many such metals they vanish.", "DFT can miss strong correlation in the 5f bands of plutonium, so the real states at the Fermi level may be quite different.", "r²SCAN can give a metal moments that are too large, or that the real one lacks, and can choose the wrong order."], "caution": "The crystal's structure or ground state is in some doubt; see the notes after the results.", "structure": {"cell": {"a": 11.024, "b": 4.025, "c": 7.121, "beta": 126.53}, "sites": [["Pu", "4i", 0.4319, 0, 0.7079], ["Tc", "4i", 0.2011, 0, 0.0798], ["Ge", "4i", 0.1476, 0, 0.6828], ["C", "2a", 0, 0, 0]], "relaxed_in": "r²SCAN", "starting_structure": "a calculated one from the Alexandria database"}, "values": {"filled_shells": {"Pu 6d": {"electrons_per_atom": 2.3, "centre_eV": null, "lower_mark_eV": null, "upper_mark_eV": -0.6}, "Pu 5f": {"electrons_per_atom": 5.3, "centre_eV": -1.1, "lower_mark_eV": -2.1, "upper_mark_eV": -0.3}, "Tc 4d": {"electrons_per_atom": 6.0, "centre_eV": -2.66, "lower_mark_eV": -5.5, "upper_mark_eV": -0.6}, "Ge 4s": {"electrons_per_atom": 1.2, "centre_eV": -9.11, "lower_mark_eV": -10.1, "upper_mark_eV": -5.7}, "Ge 4p": {"electrons_per_atom": 2.7, "centre_eV": -3.1, "lower_mark_eV": -5.3, "upper_mark_eV": -1.2}, "C 2p": {"electrons_per_atom": 3.0, "centre_eV": -3.95, "lower_mark_eV": -5.1, "upper_mark_eV": -1.7}}, "states_at_the_fermi_level_per_eV_per_atom": 0.79, "mean_states_per_eV_per_atom_in_ranges_from_the_fermi_level": {"−1.5 to 0 eV": 1.32, "−0.3 to 0 eV": 1.02, "0 to 0.3 eV": 1.07, "0 to 1.5 eV": 0.85}, "shares_at_the_fermi_level_percent": {"Pu 5f": 50, "Tc 4d": 27, "Pu 6d": 13, "Ge 4p": 5, "C 2p": 2, "Ge 4s": 1, "the rest": 3}, "states_at_the_fermi_level_per_eV_per_atom_of_its_element": {"Pu 6d": 0.36, "Pu 5f": 1.38, "Tc 4d": 0.73, "Ge 4s": 0.015, "Ge 4p": 0.14, "C 2p": 0.084}}, "ground_state": {"method": "r²SCAN", "program": "our DFT code", "energy_above_hull_meV_per_atom": 0, "magnetic_order": "antiferromagnetic", "kind_of_order_is_decided_in_this_method": false}, "notes_on_the_results": {"notes": ["Part of Pu 6d lies far down, among the s bands, which pull its lower mark down to −9.6 eV, and can pull its centre too, which comes out at −3.35 eV, so neither is given as a value.", "Within 1.5 eV of the Fermi level the density of states, per eV and atom and averaged over about 0.1 eV, is highest (1.85) at −0.90 eV. It stays above half of that from −1.83 to −0.58 eV, which reaches beyond those 1.5 eV. Within 1.5 eV of the Fermi level it is lowest (0.44) at +1.10 eV.", "The remaining notes are on the crystal's structure and ground state.", "The magnetic order is undecided, since the lowest states are too close to rank with confidence.", "In its magnetic order, a distortion strains the crystal by up to 0.9% and shifts atoms by up to 0.02 Å, which is averaged out in the structure that is given.", "Spin–orbit coupling takes the ground state's density of states at the Fermi level from 0.79 to 1.01 per eV per atom. So large a change may come from a sharp peak, and is then unreliable."]}, "run_times": {"this_property": ["Our DFT code, r²SCAN single point with density of states (14 atoms, 210 k-points, 1,296-point k-mesh for the density of states, spin-polarised): 16 min on 16 vCPUs (Intel Xeon)."]}}